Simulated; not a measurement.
{"formula": "Sr3ZnNb2O9", "space_group": "P-3m1", "property": "Seebeck coefficient against doping and temperature", "of": {"carriers": "holes"}, "method": {"name": "Boltzmann equation at a constant relaxation time, on r²SCAN's bands with spin–orbit coupling", "program": "The DFT code and BoltzTraP2 26.3.1", "known_error": "In our only tests with gaps over 1 eV in r²SCAN, on three oxides and TiCoSb, whose gaps reach 2.2 eV, it fell short of all 14 measured coefficients, typically by a third."}, "notes": ["BoltzTraP2 interpolated the bands from 249 k-points that symmetry leaves distinct, and misses further points near the edges by about 5 meV.", "Each mass is that of one parabolic band with as many holes and the same conductivity or Seebeck coefficient.", "The values without an axis are for grains of all orientations side by side.", "While one sign of carrier conducts, the coefficient depends on how the relaxation time changes with energy, and not on its length. The second set of values has scattering in proportion to the density of states, which in doped crystals missed measurements by more, nearly always falling short, and sometimes had the wrong sign.", "Doping only moves the Fermi level in the static crystal's bands, which is crude at 10²¹ per cm³. Phonon drag and polarons are left out, and whether the crystal can be so doped or so heated isn't calculated.", "The remaining notes are on the crystal's structure and ground state.", "In a wide-gap oxide of Ti, V, Nb, Ta, Mo or W, the gap in r²SCAN is typically 0 to 15% below the measured edge of absorption, by our tests."], "caution": "Some of these results are doubtful; see the notes after them.", "structure": {"cell": {"a": 5.671, "c": 6.971}, "sites": [["Sr", "1a", 0, 0, 0], ["Sr", "2d", "1/3", "2/3", 0.3349], ["Zn", "1b", 0, 0, 0.5], ["Nb", "2d", "1/3", "2/3", 0.8208], ["O", "3e", 0.5, 0, 0], ["O", "6i", 0.1697, 0.8303, 0.6733]], "relaxed_in": "r²SCAN", "starting_structure": "a calculated one from the Materials Project"}, "values": {"net_doping_per_cm3": [1e+18, 1e+19, 1e+20, 1e+21], "seebeck_coefficient_microvolt_per_K": {"300 K": [746, 548, 350, 159], "600 K": [813, 615, 417, 220], "900 K": [849, 650, 452, 254]}, "seebeck_coefficient_with_scattering_by_density_of_states_microvolt_per_K": {"300 K": [699, 501, 307, 134], "600 K": [782, 584, 386, 193], "900 K": [822, 623, 425, 228]}, "seebeck_coefficient_by_axis_microvolt_per_K": {"a": {"300 K": [745, 547, 350, 158], "600 K": [812, 614, 416, 220], "900 K": [848, 650, 452, 254]}, "c": {"300 K": [747, 549, 351, 160], "600 K": [815, 616, 418, 222], "900 K": [850, 651, 453, 255]}}, "conductivity_over_relaxation_time_1e18_per_ohm_m_s": {"300 K": [0.027, 0.27, 2.7, 25], "600 K": [0.023, 0.23, 2.3, 22], "900 K": [0.019, 0.19, 1.9, 19]}, "conductivity_over_relaxation_time_by_axis_1e18_per_ohm_m_s": {"a": {"300 K": [0.028, 0.28, 2.8, 26], "600 K": [0.023, 0.23, 2.3, 22], "900 K": [0.02, 0.2, 2.0, 19]}, "c": {"300 K": [0.025, 0.25, 2.5, 24], "600 K": [0.021, 0.21, 2.1, 20], "900 K": [0.018, 0.18, 1.8, 18]}}, "fermi_level_below_the_valence_band_top_eV": {"300 K": [-0.16, -0.1, -0.04, 0.04], "600 K": [-0.37, -0.26, -0.14, -0.01], "900 K": [-0.61, -0.43, -0.25, -0.06]}, "conductivity_mass_in_electron_masses": {"300 K": [1.0, 1.0, 1.1, 1.1], "600 K": [1.2, 1.2, 1.2, 1.3], "900 K": [1.5, 1.5, 1.5, 1.5]}, "seebeck_mass_in_electron_masses": {"300 K": [7.1, 7.1, 7.0, 6.6], "600 K": [5.9, 5.9, 5.9, 5.7], "900 K": [5.2, 5.2, 5.2, 5.0]}, "highest_power_factor_over_relaxation_time_1e10_W_per_m_K2_s": {"300 K": 64, "600 K": 110, "900 K": 120}, "doping_at_that_power_factor_per_cm3": {"300 K": 9e+20, "600 K": 1e+21, "900 K": 1e+21}, "seebeck_coefficient_at_that_power_factor_microvolt_per_K": {"300 K": 168, "600 K": 220, "900 K": 254}, "gap_of_these_bands_eV": 3.24}, "ground_state": {"method": "r²SCAN", "program": "dft", "energy_above_hull_meV_per_atom": 0, "magnetic_order": "none"}, "notes_on_the_results": {"notes": ["The bands have a gap of 3.24 eV, against a gap of 3.27 eV without spin–orbit coupling.", "Within 0.3 eV of their top, the valence bands have maxima at A (one valley), at a point near k = (0.35, 0, 0.18) (one valley), at A (one valley, 0.05 eV lower), at H (2 valleys, 0.06 eV lower) and further off at other points. Here k is in the reciprocal axes of the conventional cell. Valleys with a barrier of under 15 meV between them count as one.", "The highest power factor is sought among the dopings of 10¹⁷ to 10²¹ per cm³ that give the coefficient the carriers' own sign, and leave the Fermi level within 0.5 eV of the gap. At 600 and 900 K it is still rising at one of those limits."]}, "run_times": {"this_property": ["r²SCAN+SOC single point with band energies, 3 runs (15 atoms, 4×4×4 k-mesh): from 15 s (bands at 31 k-points) to 48 s (bands at 182 k-points) on 16 vCPUs (AMD EPYC), summing to 82 s.", "BoltzTraP2, band interpolation and Boltzmann transport (15 atoms, 14 bands, 249 irreducible k-points): 6 s on 4 vCPUs (AMD EPYC).", "BoltzTraP2, band interpolation and search for valleys (15 atoms, 14 bands, 249 irreducible k-points): 3 s on 4 vCPUs (AMD EPYC).", "Together these used 22 vCPU-minutes."]}}